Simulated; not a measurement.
{"formula": "V3Mo4", "space_group": "R-3", "property": "relaxed structure and formation energy", "method": {"name": "r²SCAN", "program": "dft", "known_error": "On alloys and other crystals with few anions or none in our tests, it missed measured formation enthalpies by 0.05 eV per atom and volumes by 1.5% on average. Its competing phases and elements may have used any of our builds. Put on one zero, their energies agreed within 0.13 meV per atom in nine of ten, but about one magnetic run in fifty ended in another state."}, "notes": ["A learned potential took the relaxation's first steps, and DFT finished it. No distortion of lower symmetry was looked for, except any that an order of spins or orbitals brings, so the crystal may be unstable against one.", "The hull is built from a list of measured and predicted phases of these elements, in the same method. Most of those were relaxed by a learned potential and then loosely by DFT, which in a few left the potential's cell as it was.", "In our tests the cohesive energies of 22 transition metals missed by 0.4 eV per atom on average, and a compound carries its elements' errors in proportion.", "The states at the Fermi level are averaged over about 0.1 eV.", "A label such as Mo1 counts that element's sites, in the structure's order.", "The formation energy is relative to bcc V and bcc Mo."], "structure": {"cell": {"a": 11.494, "c": 5.32}, "sites": [["V", "18f", 0.0481, 0.2392, 0.1653], ["Mo", "3a", 0, 0, 0], ["Mo", "3b", 0, 0, 0.5], ["Mo", "18f", 0.0478, 0.2393, 0.6677]], "relaxed_in": "r²SCAN", "before_relaxation": {"source": "a calculated one from the Alexandria database", "space_group": "R-3", "cell": {"a": 11.538, "c": 5.364}, "sites": [["V", "18f", 0.0482, 0.239, 0.1654], ["Mo", "3a", 0, 0, 0], ["Mo", "3b", 0, 0, 0.5], ["Mo", "18f", 0.0478, 0.2395, 0.6678]]}}, "values": {"formation_energy_eV_per_atom": -0.13, "energy_above_hull_meV_per_atom": 6, "cohesive_energy_eV_per_atom": 5.35, "band_gap_eV": 0.0, "states_at_fermi_level_per_eV_per_atom": 0.56, "unenhanced_sommerfeld_coefficient_mJ_per_K2_per_mol_of_atoms": 1.33, "density_g_per_cm3": 8.78, "volume_Å3_per_atom": 14.49, "magnetic_order": "none", "dimensions_of_bonding": 3, "is_polar": false, "nearest_neighbours_Å": {"V–Mo": 2.64, "Mo–Mo": 2.66}, "neighbours": {"V": "9 Mo (8 at 2.64 to 2.68 and 1 at 3.08 Å) and 5 V (2 at 3.06 and 3 at 3.07 Å)", "Mo1": "8 Mo (2 at 2.66 and 6 at 3.08 Å) and 6 V at 2.67 Å", "Mo2": "8 Mo (2 at 2.66 and 6 at 2.67 Å) and 6 V at 3.08 Å", "Mo3": "7 V at 2.64 to 2.68 Å and 7 Mo (1 at 2.67 and 6 at 3.06 to 3.09 Å)"}, "lowest_mixture_of_other_formulas": [{"formula": "V4Mo5", "space_group": "C2/m", "share_of_atoms": 0.643, "formation_energy_eV_per_atom": -0.135, "structure_is_from": "OQMD"}, {"formula": "V2Mo3", "space_group": "R-3m", "share_of_atoms": 0.357, "formation_energy_eV_per_atom": -0.137, "structure_is_from": "Alexandria"}], "energy_above_that_mixture_meV_per_atom": 6}, "notes_on_the_results": {"notes": ["Another structure of this formula, one built by analogy with a form of Ta₃Mo₄, in space group I4/mmm, lies 3 meV per atom below the crystal, which counts as a tie, and has nearly the same volume.", "The relaxed crystal is itself among the listed phases, one from Alexandria.", "No lower state came from starting with parallel spins."]}, "run_times": {"relaxation_and_ground_state": ["The learned potential PET-OMat, first guess at the structure, which DFT may not use (14 atoms): 8 s on 4 vCPUs (AMD EPYC).", "r²SCAN single point, 2 runs (14 atoms): 13 s (175 k-points, light settings) and 17 s (54 k-points, spin-polarised) on 4 vCPUs (AMD EPYC).", "r²SCAN single point, 3 runs (14 atoms): from 8 s (175 k-points, spin-polarised, light settings) to 14 s (490 k-points) on 16 vCPUs (AMD EPYC), summing to 33 s.", "r²SCAN relaxation (14 atoms, 200 k-points, 5 steps): 11 s on 16 vCPUs (AMD EPYC).", "r²SCAN single point with band energies (14 atoms, 256 k-points, bands at 192 k-points): 19 s on 16 vCPUs (AMD EPYC).", "Together these used 19 vCPU-minutes."]}}